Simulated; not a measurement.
{"formula": "CaMgAg4", "space_group": "C2/m", "property": "orbital make-up of the electronic states", "method": {"name": "r²SCAN, with Löwdin's projections of the states", "program": "our DFT code", "known_error": "In our tests on 61 crystals, our DFT code and VASP agreed within 0.05 eV on a centre and 1 point on a share nine times in ten, but another choice of orbitals often changes a share by 10 to 60% of itself, and typically moves a centre by 0.1 eV, or by 0.3 for an early metal's d and 0.7 for a metal's p."}, "notes": ["Our DFT code projects the states on free atoms' orbitals, made orthogonal by Löwdin's method, and our own script averages over energy, so counts and shares are approximate.", "A shell's centre is the mean energy of the middle 80% of its filled states, over all its element's atoms, and its marks are the means around their 10% and 90% points. Its count includes its share of the bonds, so a formally empty shell has one too.", "Energies are from the Fermi level, and states are counted down to −12 eV. A shell may have gaps between its marks, so its centre is a mean and needn't be a level. Weight in a distant band can pull a mark far out, and the centre too.", "Densities of states are of both spins, and are converged to about 5%, except beside narrow peaks and in dips. Those at the Fermi level are averaged over about 0.1 eV, so beside a steep edge they take in its tail.", "The empty d shell of Ca is projected on for the shares, and not for the counts.", "The d shell of Ca is wide enough to take in part of the neighbours' states, so its weight at the Fermi level can be too high."], "caution": "Some of these results are doubtful; see the notes after them.", "structure": {"cell": {"a": 9.824, "b": 3.687, "c": 7.005, "beta": 109.67}, "sites": [["Ca", "2a", 0, 0, 0], ["Mg", "2c", 0, 0, 0.5], ["Ag", "4i", 0.3291, 0, 0.1933], ["Ag", "4i", 0.3352, 0, 0.6446]], "relaxed_in": "r²SCAN", "starting_structure": "a calculated one from the Alexandria database"}, "values": {"filled_shells": {"Ag 4d": {"electrons_per_atom": 9.9, "centre_eV": -4.98, "lower_mark_eV": -5.9, "upper_mark_eV": -4.1}}, "states_at_the_fermi_level_per_eV_per_atom": 0.36, "mean_states_per_eV_per_atom_in_ranges_from_the_fermi_level": {"−1.5 to 0 eV": 0.31, "−0.3 to 0 eV": 0.37, "0 to 0.3 eV": 0.37, "0 to 1.5 eV": 0.33}, "shares_at_the_fermi_level_percent": {"Ca 3d": 24, "Ag 4d": 5, "the rest": 71}, "states_at_the_fermi_level_per_eV_per_atom_of_its_element": {"Ca 3d": 0.51, "Ag 4d": 0.027}}, "ground_state": {"method": "r²SCAN", "program": "our DFT code", "energy_above_hull_meV_per_atom": 77, "magnetic_order": "none"}, "notes_on_the_results": {"notes": ["Within 1.5 eV of the Fermi level the density of states, per eV and atom and averaged over about 0.1 eV, is highest (0.40) at +0.55 eV. Within 1.5 eV of the Fermi level it is lowest (0.15) at the upper end of that range.", "The rest of the states lies in shells that aren't named, such as most elements' outer s, or in no orbital, as between the atoms. At the Fermi level it is so large that the named shells are a poor description. Most metals' empty p shells aren't projected on, so their neighbours' counts and shares take in part of that weight."]}, "run_times": {"this_property": ["Our DFT code, r²SCAN single point with density of states, 2 runs (6 atoms, 600 k-points, 3,610-point k-mesh for the density of states): 29 to 60 s each on 16 vCPUs.", "Of these, the runs added for the analysis of the shells (methods run: r²SCAN) used 7.7 vCPU-minutes.", "Of these, the runs added for the analysis of the Fermi level (methods run: r²SCAN) used 16 vCPU-minutes.", "A calculation may also rest on runs that weren't added for it."]}}